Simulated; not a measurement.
{"formula": "TiV7O12", "space_group": "P1", "property": "surface energy and work function", "of": {"face": "(0 1 0)", "terminations": ["2 O, with 2 O at 0.85 Å, 2 V at 1.04 Å and Ti at 1.60 Å beneath it as cut", "2 O, with 2 V at 0.21 Å, 2 V at 0.84 Å, 2 O at 1.06 Å and O at 1.85 Å beneath it as cut"]}, "method": {"name": "r²SCAN on a slab", "program": "dft", "known_error": "In our r²SCAN tests on four faces of Fe and Ni, work functions were 0.25 to 1.0 eV too low, and Fe's mean surface energy matched measurement; other magnets' are untested."}, "notes": ["The slab was started in the crystal's magnetic order, and no other was tried at the face.", "The surface stress is rough: in our test on one face of a metal, it went from 0.8 to 1.9 N/m with the mesh and the thickness.", "The moments are sizes, for each element's outermost atoms, however deep those lie. Each is within a sphere whose radius is about 0.4 of its atom's shortest bond, so a change in that bond at the face changes the value by that alone.", "The cut breaks 21.7 V–O (1.96 to 2.09 Å) bonds per nm², for the two new faces together.", "The slab's two sides differ, so its energy and stress are their means, and any pair of numbers is in the order of the terminations.", "In r²SCAN+U (U = 1.4 eV on Ti and 1 eV on V) the crystal has a gap of 0.50 eV. Here it's relaxed and cut without the U, which our slabs keep only for closed shells, or for magnets with a clear gap. The slab's d or f electrons may still have settled in other orbitals than the crystal's, which isn't checked directly.", "The slab's atoms weren't shaken in DFT, so any distortion that orders the orbitals at the face may have been missed. In our tests with a U on six faces whose ions have a choice of orbitals, shaking lowered two surface energies, by 12 and 23%.", "The slab is bare and stoichiometric. A learned potential (PET-OMat) chose its cut and starting positions, from which r²SCAN relaxed it, with its middle held. A reconstruction may have been missed, and no other thickness was tried.", "The remaining notes are on the crystal's structure and ground state.", "r²SCAN can choose the wrong magnetic order, or give one to a crystal that really has none."], "caution": "The crystal's structure or ground state is in some doubt; see the notes after the results.", "structure": {"cell": {"a": 4.962, "b": 5.496, "c": 7.413, "alpha": 97.65, "beta": 90.24, "gamma": 90}, "sites": [["Ti", "1a", -0.0033, 0.0019, -0.0048], ["V", "1a", -0.005, 0.4035, 0.3008], ["V", "1a", 0.4936, 0.5201, 0.4914], ["V", "1a", 0.4944, 0.8976, 0.7941], ["V", "1a", 0.4971, 0.5086, 0.9915], ["V", "1a", 0.502, 0.9005, 0.3031], ["V", "1a", 0.9914, 0.0203, 0.4903], ["V", "1a", 0.9952, 0.3942, 0.7959], ["O", "1a", 0.1505, 0.3634, 0.5518], ["O", "1a", 0.1503, 0.052, 0.2345], ["O", "1a", 0.1799, 0.7054, 0.8986], ["O", "1a", 0.3093, 0.1965, 0.8973], ["O", "1a", 0.336, 0.8631, 0.5517], ["O", "1a", 0.3394, 0.5547, 0.2356], ["O", "1a", 0.6472, 0.5515, 0.7397], ["O", "1a", 0.6608, 0.8622, 0.0465], ["O", "1a", 0.6773, 0.2136, 0.3949], ["O", "1a", 0.8125, 0.7097, 0.3944], ["O", "1a", 0.8449, 0.0486, 0.7411], ["O", "1a", 0.8423, 0.3547, 0.0449]], "relaxed_in": "r²SCAN", "starting_structure": "a guess, made by putting other elements into another crystal's structure, and relaxing or resizing it with learned potentials", "slab": {"atoms": 80, "thickness_A": 10.9, "surface_cell": {"a": 8.94, "b": 8.9, "gamma": 67.6}}}, "values": {"mean_surface_energy_J_per_m2": 1.67, "work_function_eV": [5.09, 3.25], "mean_tensile_surface_stress_averaged_over_directions_N_per_m": 1.1, "outer_atoms_move_out_from_slab_middle_A": [{"O": -0.18}, {"O": 0.09}], "moment_within_spheres_of_topmost_atoms_μB": [{"V": 1.41}, {"V": 1.54}], "their_moment_within_spheres_in_the_crystal_μB": [{"V": 1.52}, {"V": 1.48}]}, "ground_state": {"method": "r²SCAN", "program": "dft", "energy_above_hull_meV_per_atom": 0, "magnetic_order": "antiferromagnetic"}, "notes_on_the_results": {"notes": ["The slab has a gap of 0.14 eV, at whose middle the Fermi level is taken.", "Another cut of this face gives 1.65 J/m², as the mean of its two sides.", "Another cut of this face gives 1.62 J/m², as the mean of its two sides.", "The remaining notes are on the crystal's structure and ground state.", "Without a U, the gap in r²SCAN of a compound with moments on an open d shell can be several times too narrow."]}, "run_times": {"this_property": ["The learned potential PET-OMat, first guess at the structure, which DFT may not use (40 atoms): 12 s on 4 vCPUs (AMD EPYC).", "The learned potential PET-OMat, screening and relaxations of candidate slabs, 6 runs: from 12 s (at most 96 atoms) to 9.2 min (at most 160 atoms, 9 faces) on 16 vCPUs, summing to 19 min.", "r²SCAN relaxation in a fixed cell, 6 runs (spin-polarised, cell with vacuum): from 6.5 min (80 atoms, 28 k-points, 7 steps) to 17 min (120 atoms, 21 k-points, 8 steps) on 16 vCPUs (AMD EPYC), summing to 64 min.", "r²SCAN single point, 9 runs (spin-polarised): from 4.3 min (40 atoms, 588 k-points) to 19 min (120 atoms, 40 k-points, cell with vacuum) on 16 vCPUs (AMD EPYC), summing to 73 min.", "r²SCAN single point with band energies, 2 runs (80 atoms, 49 k-points, bands at 20 k-points, spin-polarised, cell with vacuum): 11 to 14 min each on 16 vCPUs (AMD EPYC).", "Together these used 48 vCPU-hours.", "These runs were for 6 cuts of its faces together."]}}